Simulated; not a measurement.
{"film": "amorphous Ga–Zn oxide (Ga:Zn = 1:1)", "defect": "one added H", "method": "Plane-wave PAW DFT in VASP 6.6.1, with the potentials In_d, Ga_d_GW, Zn, O and H, at 450 eV, in a periodic amorphous cell of about 72 metal atoms, made self-consistent at the one k-point (¼, ¼, ¼). Each run begins with a rough one in PBEsol, which in a charged cell gives a BRMIX warning, as it starts from neutral atoms. Every run is a single point at a structure that r²SCAN relaxed in our DFT code, in a cell that a learned potential had quenched. A defect's structure is a minimum from a search about one site. It needn't be the lowest there, nor its charge the stable one. The cell has one defect for about 100 O, and a uniform background cancels any charge. Its O are matched to the perfect film's by the least movement, which also names any vacant site, and a distance from the defect is from the nearest of that site and its H. r²SCAN and LAK are meta-GGAs, and HSE06 is a screened hybrid. A shift is a core electron's binding energy, as XPS sees it, less its element's mean in the perfect cell. An initial-state shift has no hole, and is that of the depth of r²SCAN's 1s level, for the metals too. A shift with the hole comes from the cost in total energy of taking an electron from one atom's O 1s, In 3d, Ga 2p or Zn 2p shell and out of the cell, while the valence electrons relax, without spin, and the atoms and the other core electrons are held. That cost less the 1s level's depth is set against its mean over eight O, or two atoms of that metal, drawn at random from the perfect cell, and the difference is added to the initial-state shift. A defect's cell is aligned with the perfect one on the levels of the half of the atoms that lie furthest from the defect. The atoms described are any hydroxyl's O, the nearest metal to any H on metal and, where electrons are trapped, the nearby metal or pair of metals whose spheres gain most s electrons in r²SCAN. Beside an H, those must also match the metals that hold the electrons in our DFT code. If that leaves no O or no metal, the most changed one is added, which is that within 4 Å whose 1s level the defect moves most, up or down. In, Ga and Zn count as bonded to O within 2.65, 2.35 and 2.5 Å, and to H within 2.45, 2.2 and 2.25, and H to O within 1.3.", "film's_making": "The film is modelled by 8 cubic, periodic and stoichiometric cells of 162 atoms, with no surface and no hydrogen of their own. A learned potential cooled each from a melt, at 10 K/ps from 1,900 to 700 K, at no pressure. r²SCAN relaxed the cells to zero pressure, though a cube keeps a shear stress of about 1 GPa, and aged them: it put a vacancy (neutral, and +2) or a proton at each O, or a hydride beside each metal atom, relaxed, undid that and relaxed again, and kept any form that was over 0.04 eV lower with no O–O or metal–metal bond. A wider search can still find lower ones. A sputtered or ALD film isn't made so, and its structure may differ.", "known_errors": "An initial-state shift can have the wrong sign beside a defect: in our first 450 or so defects, r²SCAN's hole added 0.4 to 1.0 eV at a hydroxyl, and took 0.3 to 1.0 eV from a metal with trapped electrons, 0.2 ± 0.1 from a hydride's metal and 0.1 ± 0.2 from an O beside a vacancy. Beside a charged defect that was alone, with no free carriers, the shifts would be roughly 0.2 eV higher for each positive charge and lower for each negative one, which can be 100% of them, and that isn't added. The few drawn atoms leave the zero of the shifts with a hole unsure by about 0.04 eV, or 8% of a shift of 0.5 eV. In five defects' cells, a cutoff of 600 eV or four k-points moved r²SCAN's shifts by at most 0.01 eV, or 2% of their mean size. Between gases, such shifts were within about 5% of those of PySCF with all electrons, though each metal had only two or three gases. No larger cell was tried, and no second code has repeated a film.", "lab_check": "Against hydroxyls' measured O 1s shifts in eight crystalline hydroxides and oxyhydroxides, r²SCAN's were 14% (0.16 eV) off on average, mostly too small, which passes our bar of 25%. LAK's and HSE06's were 12% off. In amorphous InGaZnO₄, ZnGa₂O₄ and ZnAl₂O₄, seven separations of O 1s from a metal's line, less the same in that metal's own oxide, were 92% (0.23 eV) off in r²SCAN, which misses that bar, though the sources themselves scatter by 0.1 to 0.3 eV. The shifts of metal–metal bonds in GaSe and InSe had the right sign and were 33% too small, but are too few for a test. No shift at a vacancy or a hydride was checked.", "series": "XPS shifts: added H atoms in amorphous Ga–Zn oxide (Ga:Zn = 1:1)", "cell": {"name": "cell 6, site 107", "atoms_with_no_defect": "Ga36 Zn36 O90", "side_Å": 12.66, "film's_density_g/cm³": 5.17}, "charge": "+1", "hydrogen_is": "a hydroxyl", "atoms_within_4_Å_of_the_defect_or_described_below,_by_their_numbers_in_this_cell,_xyz_in_Å": "H 162: 0.00 0.00 0.00; O 98: -0.37 0.88 -0.19; O 81: 0.12 -2.08 0.57; O 141: 1.74 -0.63 -1.47; Ga 35: -2.18 1.04 0.16; Zn 44: 0.82 2.44 0.07; Ga 1: 1.65 -2.14 -0.47; Zn 51: 0.54 0.10 -2.81; Ga 17: 0.41 -1.94 2.40; O 107: 1.74 -0.73 2.49; O 80: 0.80 2.34 2.08; O 133: -2.97 0.00 1.47; O 85: -3.17 0.29 -1.20; O 84: -1.05 -1.13 3.11; O 154: 2.83 2.05 -0.12; Ga 4: 1.25 0.90 3.18; O 156: 0.33 2.02 -2.90; Zn 40: 3.22 0.55 -1.51; O 112: -2.39 2.84 0.24; O 128: -0.23 -1.74 -3.39; Zn 55: -1.06 -3.64 0.50; O 105: -1.89 -3.27 -1.20", "atoms": [{"line": "O 1s of atom 98", "is": "a hydroxyl's O", "neighbours_(and_how_many_O_each_metal_has)": "Ga at 1.85 Å (4 O), Zn at 1.97 Å (4 O); H at 0.971 Å", "from_the_defect_Å": 0.97, "in_the_perfect_film": "Ga at 1.80 Å (4 O), Zn at 1.91 Å (4 O), Zn at 1.95 Å (5 O)", "moved_from_there_Å": 0.18, "initial-state_shift_in_r²SCAN_eV": 0.84, "of_which_the_change_from_the_perfect_film_eV": 1.35, "shift_with_the_hole_eV": {"r²SCAN": 1.61, "LAK": 1.72, "HSE06": 1.64}}, {"line": "Ga 2p of atom 35", "is": "the most changed metal within 4 Å", "neighbours": "O at 1.82, 1.84, 1.85 and 1.86 Å; nearest metal Ga at 2.80 Å", "from_the_defect_Å": 2.42, "in_the_perfect_film": "O at 1.80, 1.84, 1.86 and 1.88 Å; nearest metal Ga at 2.82 Å", "moved_from_there_Å": 0.11, "initial-state_shift_in_r²SCAN_eV": -0.01, "of_which_the_change_from_the_perfect_film_eV": 0.35, "shift_with_the_hole_eV": {"r²SCAN": 0.09, "LAK": 0.08, "HSE06": 0.1}}], "other_atoms_within_4_Å": {"columns": "the atom (and its neighbours), its distance from the defect in Å, its initial-state shift in r²SCAN, and the change in that from the perfect film, in eV", "rows": ["O 81 (Ga2Zn) 2.16 -0.02 0.20", "O 141 (GaZn2, was GaZn3) 2.36 -0.21 -0.38", "Zn 44 (4 O) 2.57 0.59 0.34", "Ga 1 (4 O) 2.74 -0.10 -0.10", "Zn 51 (4 O, was 5 O) 2.87 -0.01 0.06", "Ga 17 (4 O) 3.11 -0.25 0.10", "O 107 (Ga2Zn) 3.13 0.05 0.07", "O 80 (Ga2Zn) 3.23 0.15 0.03", "O 133 (Ga3Zn) 3.32 0.11 0.03", "O 85 (Ga2Zn) 3.40 -0.21 0.14", "O 84 (Ga2Zn) 3.47 -0.48 0.04", "O 154 (GaZn3) 3.50 0.63 0.03", "Ga 4 (4 O) 3.54 0.10 0.03", "O 156 (GaZn2) 3.55 -0.25 0.29", "Zn 40 (4 O) 3.60 0.06 -0.11", "O 112 (Ga2Zn) 3.72 0.09 0.18", "O 128 (Ga2Zn2) 3.82 0.45 0.10", "Zn 55 (4 O) 3.83 0.01 0.12", "O 105 (Ga2Zn) 3.96 0.17 0.09"]}, "initial-state_shifts_in_r²SCAN_of_the_cell's_89_O_other_than_a_hydroxyl's": {"mean_change_from_the_perfect_film_of_the_12_within_4_Å_eV": 0.07, "greatest_eV": {"here": 1.05, "at_the_same_sites_in_the_perfect_film": 1.06}, "number_over_+0.8_eV": {"here": 2, "at_the_same_sites_in_the_perfect_film": 1}}, "rough_addition_to_the_shifts_beside_the_defect_if_it_were_alone,_with_no_background_or_free_carriers,_as_a_point_charge_in_the_film's_calculated_static_permittivity_eV": 0.25, "mean_seconds_for_one_hole_on_16_vCPUs,_with_the_last_two_starting_from_r²SCAN's_orbitals": {"the start in PBEsol": 201, "r²SCAN": 250, "LAK": 246, "HSE06": 2017}, "run_times": ["r²SCAN ground state, with core levels and field gradients, in VASP, 2 runs (162 to 163 atoms): 529 to 693 s each on 16 vCPUs (AMD EPYC).", "single points with a core hole in r²SCAN, then LAK, then HSE06, in VASP, 2 runs (163 atoms): 2,525 to 2,903 s each on 16 vCPUs (AMD EPYC, Intel Xeon).", "LAK ground state, with core levels and field gradients, in VASP (163 atoms): 594 s on 16 vCPUs (AMD EPYC).", "HSE06 ground state, with core levels and field gradients, in VASP (163 atoms): 3,408 s on 16 vCPUs (Intel Xeon)."]}